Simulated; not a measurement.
{"film": "amorphous Ga–Zn oxide (Ga:Zn = 5:1)", "defect": "an oxygen vacancy", "method": "Plane-wave PAW DFT in VASP 6.6.1, with the potentials In_d, Ga_d_GW, Zn, O and H, at 450 eV, in a periodic amorphous cell of about 72 metal atoms, made self-consistent at the one k-point (¼, ¼, ¼). Each run begins with a rough one in PBEsol, which in a charged cell gives a BRMIX warning, as it starts from neutral atoms. Every run is a single point at a structure that r²SCAN relaxed in our DFT code, in a cell that a learned potential had quenched. A defect's structure is a minimum from a search about one site. It needn't be the lowest there, nor its charge the stable one. The cell has one defect for about 100 O, and a uniform background cancels any charge. Its O are matched to the perfect film's by the least movement, which also names any vacant site, and a distance from the defect is from the nearest of that site and its H. The O K edge is the absorption of X-rays by one O's 1s electron, in the dipole approximation, as the mean of three polarisations. The cell is made self-consistent, without spin, with a whole 1s electron or half of one taken from that O and from the cell, in the meta-GGA r²SCAN or LAK. With that density held, the empty levels are found at four special k-points. A line's energy is its level, plus the cost in total energy of the whole hole in the same functional, plus one constant for each method, which puts crystalline ZnO's highest peak at 537.6 eV, the median of seven published spectra, which span 1.1 eV. Lines are Gaussians, 1 eV wide at half height, and there are no vibrations or excitations of a second electron. Everything is for 528 to 548 eV. The edge is where the cross-section first reaches 0.25 Mb, the mean energy is weighted by it, and a peak is a maximum that stands out by 3% of the highest. An initial-state shift is the depth of r²SCAN's 1s level with no hole, less the mean in the perfect cell. For that, the levels of the half of the atoms that lie furthest from the defect are aligned with the perfect cell's. The O is the hydroxyl's, or at a vacancy the one within 4 Å whose level the vacancy changes most, up or down. It's compared with the O at the same site of the perfect film. A film's spectrum would be the mean over all its O. The initial-state shifts aren't corrected for the charged defect's periodic images or background. In, Ga and Zn count as bonded to O within 2.65, 2.35 and 2.5 Å, and to H within 2.45, 2.2 and 2.25, and H to O within 1.3.", "film's_making": "The film is modelled by 8 cubic, periodic and stoichiometric cells of 174 atoms, with no surface and no hydrogen of their own. A learned potential cooled each from a melt, at 10 K/ps from 1,900 to 700 K, at no pressure. r²SCAN relaxed the cells to zero pressure, though a cube keeps a shear stress of about 1 GPa, and aged them: it put a vacancy (neutral, and +2) or a proton at each O, or a hydride beside each metal atom, relaxed, undid that and relaxed again, and kept any form that was over 0.04 eV lower with no O–O or metal–metal bond. A wider search can still find lower ones. A sputtered or ALD film isn't made so, and its structure may differ.", "known_errors": "At three sites in r²SCAN with a whole hole, a 3×3×3 mesh in place of the four k-points changed the cross-section by 1% on average, and moved the edge and peaks by at most 0.1 eV, though a faint peak can come or go. No larger cell was tried, and no second code has repeated a spectrum.", "lab_check": "Six measured peaks of crystalline β-Ga₂O₃, In₂O₃ and Mg(OH)₂ were compared with our nearest ones. On the scale that we had fixed beforehand, from the highest peaks of ZnO and MgO, r²SCAN's with a whole hole were 1.0 eV off on average, or 30% of the peaks' spacing, which misses our bar of 15%. That matched different peaks of MgO, so after seeing the spectra we set the scale here on ZnO alone. On it the miss is 0.5 eV (15%) with a whole hole in either functional, which is no fresh test. Half a hole does as well on the oxides, but gives no separate first peak in the hydroxide. The heights weren't checked, and we found no measured spectrum of a film like these or of a defect.", "series": "O K edges: oxygen vacancies in amorphous Ga–Zn oxide (Ga:Zn = 5:1)", "cell": {"name": "cell 1, site 122", "atoms_with_no_defect": "Ga60 Zn12 O102", "side_Å": 12.77, "film's_density_g/cm³": 5.2}, "charge": "+2", "metals_about_the_vacant_site_in_the_perfect_film": "Ga2Zn2", "atoms_within_4_Å_of_the_defect_or_described_below,_by_their_numbers_in_this_cell,_xyz_in_Å": "the vacant site: 0.00 0.00 0.00; O 111: -0.99 -0.45 1.44; Ga 0: 0.71 -1.15 1.78; Ga 26: -2.19 0.10 -1.05; Zn 61: 0.80 0.02 -2.41; O 158: 2.32 -0.53 1.06; O 134: 1.64 1.53 -1.35; Zn 64: 0.89 2.52 0.29; O 141: -1.17 -0.48 -2.44; O 90: -2.10 1.85 -1.12; O 97: 1.76 -1.58 -1.89; Ga 14: -1.45 1.16 2.41; O 77: -0.30 2.44 1.85; O 143: -3.05 -1.25 -0.27; Ga 39: -2.57 -1.53 1.49; Zn 71: 3.33 1.13 -0.38; O 138: 1.10 -0.24 3.39; O 102: 2.56 2.14 1.45; O 160: 0.52 -3.64 0.29; O 130: -0.12 3.66 -0.84; Ga 7: 2.64 0.68 2.65; O 84: -3.10 1.54 1.70; Ga 22: 1.36 -3.35 -1.42; O 116: 0.92 -2.73 2.70", "about_this_form": ["The film doesn't go back once this defect is undone, so its changes include a lasting rearrangement."], "O": "atom 111", "is": "the most changed O within 4 Å", "neighbours_(and_how_many_O_each_metal_has)": "Ga at 1.87 Å (4 O), Ga at 1.91 Å (4 O), Ga at 1.93 Å (4 O)", "from_the_defect_Å": 1.81, "in_the_perfect_film": "Ga at 1.82 Å (4 O), Ga at 1.84 Å (4 O), Ga at 1.98 Å (5 O)", "moved_from_there_Å": 0.85, "initial-state_shift_in_r²SCAN_eV": 1.73, "of_which_the_change_from_the_perfect_film_eV": 1.4, "absorption_in_the_perfect_film": {"cross-section_in_Mb_at_every_0.5_eV_from_528_eV": {"r²SCAN, whole hole": "0.00 0.00 0.00 0.00 0.00 0.00 0.00 0.01 0.05 0.12 0.29 0.63 0.93 1.02 0.87 0.78 0.90 0.93 0.89 0.96 0.91 0.75 0.69 0.66 0.63 0.68 0.76 0.75 0.62 0.49 0.42 0.41 0.41 0.41 0.38 0.36 0.37 0.36 0.30 0.26 0.27", "r²SCAN, half a hole": "0.00 0.00 0.00 0.00 0.00 0.00 0.00 0.02 0.06 0.14 0.30 0.49 0.71 0.81 0.74 0.75 0.85 0.93 1.03 1.14 1.06 0.91 0.85 0.80 0.80 0.92 1.04 1.01 0.83 0.65 0.56 0.52 0.52 0.52 0.48 0.49 0.49 0.42 0.35 0.32 0.34", "LAK, whole hole": "0.00 0.00 0.00 0.00 0.00 0.00 0.00 0.01 0.06 0.13 0.31 0.64 0.90 0.97 0.84 0.80 0.90 0.87 0.84 0.92 0.87 0.73 0.67 0.62 0.59 0.64 0.73 0.73 0.62 0.48 0.41 0.40 0.40 0.41 0.38 0.36 0.36 0.35 0.29 0.25 0.27"}, "peaks_in_eV_(and_Mb)": {"r²SCAN, whole hole": "534.4 (1.02), 536.3 (0.94), 537.6 (0.97), 541.2 (0.78)", "r²SCAN, half a hole": "534.4 (0.81), 537.6 (1.14), 541.1 (1.05)", "LAK, whole hole": "534.4 (0.97), 536.1 (0.91), 537.6 (0.93), 541.2 (0.75)"}, "edge_eV": {"r²SCAN, whole hole": 532.92, "r²SCAN, half a hole": 532.86, "LAK, whole hole": 532.88}, "mean_energy_eV": {"r²SCAN, whole hole": 539.06, "r²SCAN, half a hole": 539.59, "LAK, whole hole": 539.06}}, "absorption_with_the_defect": {"cross-section_in_Mb_at_every_0.5_eV_from_528_eV": {"r²SCAN, whole hole": "0.00 0.00 0.00 0.00 0.00 0.00 0.00 0.00 0.02 0.08 0.14 0.46 1.24 1.56 1.28 1.09 0.92 0.81 0.87 0.98 1.01 0.89 0.72 0.56 0.51 0.49 0.42 0.37 0.39 0.41 0.38 0.31 0.26 0.25 0.27 0.29 0.27 0.27 0.29 0.32 0.34", "r²SCAN, half a hole": "0.00 0.00 0.00 0.00 0.00 0.00 0.00 0.00 0.01 0.05 0.15 0.43 0.90 1.16 1.24 1.24 1.07 0.97 1.00 1.12 1.14 1.14 1.07 0.91 0.80 0.69 0.58 0.56 0.58 0.55 0.46 0.36 0.31 0.31 0.33 0.30 0.28 0.29 0.33 0.35 0.36", "LAK, whole hole": "0.00 0.00 0.00 0.00 0.00 0.00 0.00 0.00 0.04 0.10 0.15 0.58 1.35 1.49 1.16 1.00 0.87 0.81 0.87 0.90 0.90 0.83 0.70 0.56 0.49 0.46 0.41 0.37 0.38 0.39 0.37 0.30 0.26 0.26 0.28 0.30 0.28 0.27 0.29 0.32 0.32"}, "peaks_in_eV_(and_Mb)": {"r²SCAN, whole hole": "534.4 (1.57), 537.8 (1.02)", "r²SCAN, half a hole": "535.2 (1.26), 537.8 (1.14)", "LAK, whole hole": "534.3 (1.54), 537.8 (0.91)"}, "edge_eV": {"r²SCAN, whole hole": 533.28, "r²SCAN, half a hole": 533.24, "LAK, whole hole": 533.2}, "mean_energy_eV": {"r²SCAN, whole hole": 538.45, "r²SCAN, half a hole": 538.85, "LAK, whole hole": 538.42}}, "change_from_the_perfect_film_eV": {"edge": {"r²SCAN, whole hole": 0.36, "r²SCAN, half a hole": 0.38, "LAK, whole hole": 0.32}, "mean energy": {"r²SCAN, whole hole": -0.61, "r²SCAN, half a hole": -0.74, "LAK, whole hole": -0.64}}, "run_times": ["r²SCAN ground state, with core levels and field gradients, in VASP, 2 runs (173 to 174 atoms): 551 to 661 s each on 16 vCPUs (AMD EPYC, Intel Xeon).", "r²SCAN single point with a core hole, and its absorption at that density, in VASP, 2 runs (173 to 174 atoms): 2,231 to 2,251 s each on 16 vCPUs (Intel Xeon).", "r²SCAN single point with half a core hole, and its absorption at that density, in VASP, 2 runs (173 to 174 atoms): 2,074 to 2,097 s each on 16 vCPUs (Intel Xeon).", "LAK single point with a core hole, and its absorption at that density, in VASP, 2 runs (173 to 174 atoms): 1,681 to 2,188 s each on 16 vCPUs (AMD EPYC, Intel Xeon).", "LAK ground state, with core levels and field gradients, in VASP, 2 runs (173 to 174 atoms): 499 to 617 s each on 16 vCPUs (AMD EPYC, Intel Xeon)."]}